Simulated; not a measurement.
{"formula": "Cs2CaV2O7", "space_group": "P2_1/c", "property": "spin–orbit splittings at the band edges", "method": {"name": "r²SCAN with spin–orbit coupling", "program": "dft", "known_error": "In our tests on 11 semiconductors with no atom heavier than tellurium, r²SCAN's split-off energies were typically 5% under the measured ones (in Carrier and Wei, arXiv:cond-mat/0403409), while its gaps are usually too narrow, and its spin splittings have had only one test against measurement (Sakano et al., arXiv:1205.3005)."}, "notes": ["The bands, and so the gap, were made self-consistent with spin–orbit coupling, with no atom moved.", "The crystal has an inversion, which with time reversal keeps every level twofold, so no band's spins are split.", "The remaining notes are on the crystal's structure and ground state.", "In a chromate or an alkali metal's vanadate, the gap in r²SCAN can be too wide, as four were by 15 to 23% in our tests."], "values": {"r²SCAN_gap_without_the_coupling_eV": 3.86, "r²SCAN_gap_with_the_coupling_eV": 3.86, "valence_top_at": "Γ", "conduction_bottom_at": "Γ", "valence_spin_splitting_meV": 0, "valence_spin_splitting_coefficient_α_eV_Å": 0, "conduction_spin_splitting_meV": 0, "conduction_spin_splitting_coefficient_α_eV_Å": 0}, "structure": {"cell": {"a": 10.603, "b": 6.117, "c": 15.346, "beta": 117.21}, "sites": [["Cs", "4e", 0.0079, 0.2288, 0.1428], ["Cs", "4e", 0.4653, 0.2273, 0.3266], ["Ca", "4e", 0.2651, 0.2428, 0.5165], ["V", "4e", 0.1648, 0.7374, 0.1339], ["V", "4e", 0.3303, 0.7311, 0.3788], ["O", "4e", 0.0129, 0.2151, 0.431], ["O", "4e", 0.1984, 0.6928, 0.7569], ["O", "4e", 0.2269, 0.5541, 0.5928], ["O", "4e", 0.2457, 0.0002, 0.6331], ["O", "4e", 0.2846, 0.0166, 0.9042], ["O", "4e", 0.3201, 0.5735, 0.9521], ["O", "4e", 0.4906, 0.7222, 0.3807]], "relaxed_in": "r²SCAN", "starting_structure": "a calculated one from the Materials Project"}, "ground_state": {"method": "r²SCAN", "program": "dft", "energy_above_hull_meV_per_atom": 0, "magnetic_order": "none"}, "notes_on_the_results": {"notes": ["Without the coupling, neither edge is a threefold level that lies clear of the other bands, so no split-off energy is given."]}, "run_times": {"this_property": ["r²SCAN+SOC single point with band energies (48 atoms, 12 k-points, with a search for the band edges over many further k-points): 52 s on 16 vCPUs (AMD EPYC)."]}}